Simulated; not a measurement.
{"formula": "CuIn5S8", "space_group": "C2", "property": "lattice thermal conductivity", "of": {"temperature_K": 600}, "method": {"name": "the phonons' Boltzmann equation with three-phonon, four-phonon and isotope scattering, and wave-like tunnelling between branches, on forces from r²SCAN", "program": "The DFT code, phono3py 4.13 and FourPhonon 1.3, with our own scripts for the force constants", "known_error": "In our test of r²SCAN near 300 K on 7 crystals with such strongly damped phonons, it was typically a factor of 1.4 from the measured value, and mostly too low."}, "notes": ["The crystal is taken as perfectly ordered, and any mixing of its elements on one kind of site, as in a solid solution, would usually lower the conductivity, and greatly if their masses differ widely.", "The conductivity is a mean over directions, for the perfect lattice as it is at 0 K, whether or not that survives to this temperature.", "The force constants were fitted to the forces in 142 randomly displaced supercells, with Born charges found by perturbation theory with r²SCAN.", "The strongest bonds set the cubic forces' share, which says little of a loosely held atom.", "The carriers' medians are weighted by the heat that each mode carries, and that of the free path needn't be the product of the other two. These medians follow whichever modes still carry the heat, so more scattering can raise them.", "Branches are counted from the lowest at each wavevector.", "The phonons' mesh has 490 wavevectors, and a listed mode's share of the heat is that of all its equivalent wavevectors together. The modes nearest Γ also stand for the longer waves that the mesh misses, so their shares, and those of the lowest frequencies, depend on the mesh. The four-phonon rates are sampled at random, so the lifetime and share of a mode that is scattered mostly that way can be far off.", "Tunnelling between branches is in the conductivity, and is left out of the shares of the heat and of the medians.", "An element's sites are numbered in the order in which the structure lists them.", "Wavevectors q are in the reciprocal axes of the conventional cell.", "The remaining notes are on the crystal's structure and ground state.", "r²SCAN puts Cu's and Ag's filled d levels too high, so such a compound's gap is typically 0.6 to 1.1 eV too narrow, and can close."], "caution": "Some of these results are doubtful; see the notes after them.", "values": {"conductivity_W_per_m_K": 2.1, "conductivity_by_axis_W_per_m_K": {"a": 2.0, "b": 2.5, "c": 2.0}, "isotopically_pure_conductivity_W_per_m_K": 2.2, "conductivity_in_100_nm_grains_W_per_m_K": 1.4, "conductivity_by_axis_within_one_100_nm_grain_W_per_m_K": {"a": 1.4, "b": 1.6, "c": 1.3}, "frequency_below_which_heat_is_carried_in_100_nm_grains_cm-1": {"50%": 38, "90%": 67}, "percent_of_heat_by_the_lowest_three_branches_in_100_nm_grains": 71, "lattice_thermal_diffusivity_mm2_per_s": 1.3, "isochoric_heat_capacity_MJ_per_m3_K": 1.63, "heat_carriers": {"median_free_path_nm": 45, "median_speed_km_per_s": 2.1, "median_lifetime_ps": 19, "percent_of_heat_capacity_that_carries_half_the_heat": 0.66}, "frequency_below_which_heat_is_carried_cm-1": {"50%": 32, "90%": 61}, "percent_of_heat_by_frequency_cm-1": {"0 to 20": 21, "20 to 30": 25, "30 to 40": 23, "40 to 50": 12, "50 to 60": 8, "60 to 70": 5, "70 to 80": 2, "over 80": 3}, "percent_of_heat_by_branch": {"1": 28, "2": 28, "3": 22, "4": 8, "5": 3, "6": 2, "7 to 42": 8}, "modes_that_carry_the_most_heat": [{"branch": 3, "at": "q = (0, 0, 1/7)", "equivalent_wavevectors": 2, "frequency_cm-1": 23, "speed_km_per_s": 3.7, "lifetime_ps": 46, "percent_of_heat": 2.8}, {"branch": 3, "at": "q = (0, 1/5, 0)", "equivalent_wavevectors": 2, "frequency_cm-1": 20, "speed_km_per_s": 3.4, "lifetime_ps": 50, "percent_of_heat": 2.5}, {"branch": 2, "at": "q = (0, 1/5, 0)", "equivalent_wavevectors": 2, "frequency_cm-1": 14, "speed_km_per_s": 2.4, "lifetime_ps": 98, "percent_of_heat": 2.4}, {"branch": 3, "at": "q = (1/7, 1/5, 0)", "equivalent_wavevectors": 4, "frequency_cm-1": 35, "speed_km_per_s": 3.8, "lifetime_ps": 20, "percent_of_heat": 2.2}, {"branch": 1, "at": "q = (0, 1/5, 0)", "equivalent_wavevectors": 2, "frequency_cm-1": 14, "speed_km_per_s": 2.3, "lifetime_ps": 92, "percent_of_heat": 2.2}, {"branch": 3, "at": "q = (1/7, 0, 0)", "equivalent_wavevectors": 2, "frequency_cm-1": 23, "speed_km_per_s": 3.6, "lifetime_ps": 35, "percent_of_heat": 2.1}, {"branch": 2, "at": "q = (1/7, 1/5, 0)", "equivalent_wavevectors": 4, "frequency_cm-1": 16, "speed_km_per_s": 2.2, "lifetime_ps": 55, "percent_of_heat": 2.0}, {"branch": 2, "at": "q = (1/7, 0, 0)", "equivalent_wavevectors": 2, "frequency_cm-1": 16, "speed_km_per_s": 2.5, "lifetime_ps": 67, "percent_of_heat": 2.0}], "heat_capacity_weighted_anharmonic_linewidth_percent_of_frequency": 4.0, "that_linewidth_without_four_phonon_scattering_percent": 2.3, "cubic_forces_at_classical_thermal_displacements_percent_of_harmonic": 28, "four_phonon_percent_of_heat_carrying_phonons_scattering": 25, "tunnelling_percent_of_conductivity": 7}, "structure": {"cell": {"a": 7.888, "b": 11.214, "c": 7.883, "beta": 90.17}, "sites": [["Cu", "2a", 0, 0, 0], ["In", "2a", 0, 0.5105, 0], ["In", "2b", 0, 0.501, 0.5], ["In", "2b", 0, 0.9907, 0.5], ["In", "4c", 0.2386, 0.7513, 0.2351], ["S", "4c", 0.0124, 0.3679, 0.2484], ["S", "4c", 0.0146, 0.8768, 0.765], ["S", "4c", 0.2346, 0.1233, 0.0143], ["S", "4c", 0.2483, 0.1335, 0.4899]], "relaxed_in": "r²SCAN", "starting_structure": "a guess, made by putting other elements into another crystal's structure, and relaxing or resizing it with learned potentials"}, "ground_state": {"method": "r²SCAN", "program": "dft", "energy_above_hull_meV_per_atom": 37, "magnetic_order": "none"}, "notes_on_the_results": {"notes": ["The conductivity would be 35% higher without four-phonon scattering, and unchanged in the relaxation-time approximation.", "Our own correction for the longest sound waves, which phono3py's mesh samples poorly, gives 14% of the conductivity.", "The grains' walls are taken to scatter every phonon. The conductivity in grains includes 0.16 W/(m K) of tunnelling, which was calculated again with the walls' scattering added to the modes' widths. The values by axis within one grain include tunnelling.", "Tunnelling isn't calculated again for the mean values without four-phonon scattering and with one isotope of each element, but is held at 0.15 W/(m K).", "By the fitted force constants, the lowest optical mode at Γ is 36 cm⁻¹, with 72% of its kinetic energy on In (39% on In4 and 12% on In3) and 21% on S; and the lowest mode of the waves that double the cell, at q = (0, 0, 1/2), is 27 cm⁻¹, moving the atoms mostly along a, with 61% of its kinetic energy on In (30% on In4 and 24% on In1), 25% on S (12% on S3) and 13% on Cu. Under 40 cm⁻¹ the fit can be off by tens of cm⁻¹, and can hide a weak instability. A mode can be low because its atoms are heavy, so these shares needn't show which atom is held most loosely.", "At 600 K its phonons are strongly damped. Heat then also shifts their frequencies, which is left out, and can change the value by a third or more.", "A separate calculation of its harmonic spectrum, by frozen waves, found no imaginary mode at its own wavevectors.", "The remaining notes are on the crystal's structure and ground state.", "The crystal lies 37 meV per atom above another structure of this formula, one from the Materials Project in space group F-43m."]}, "run_times": {"this_property": ["Drawing of randomly displaced supercells: 2 s on 4 vCPUs (AMD EPYC).", "r²SCAN single point, 132 runs: from 6 s (56 atoms, 6 k-points) to 64 s (70 atoms, 12 k-points) on 16 vCPUs, summing to 44 min.", "r²SCAN single point, 14 runs (42 atoms): from 19 s (4 k-points) to 32 s (6 k-points) on 4 vCPUs (Intel Xeon), summing to 6.0 min.", "r²SCAN DFPT permittivity and Born charges with their ground state (14 atoms, 128 k-points, 686-point k-mesh for the density and further k-points of its own for the field's response): 4.9 min on 16 vCPUs (Intel Xeon).", "phono3py and FourPhonon, phonon Boltzmann transport with three-phonon scattering and randomly sampled four-phonon processes, after a fit of force constants to given forces (14 atoms, 490 three-phonon q-points): 9.2 min on 16 vCPUs (AMD EPYC).", "Together these used 16 vCPU-hours."]}}